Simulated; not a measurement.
{"formula": "C8H4KNO2", "space_group": "P2_1/c", "property": "phonon spectrum", "method": {"name": "harmonic phonons by finite displacements in r²SCAN+rVV10", "program": "The DFT code for the forces and phonopy 4.13 for the interpolation, with our own scripts for the force constants and sums", "known_error": "In our tests of r²SCAN on insulators without moments, the highest optical frequency at Γ, without any longitudinal shift, was typically 1.3% from the measured one (91 crystals) and the entropy at 298 K 1.2% (62), with nine in ten within about 6 and 4%, but one soft polar mode was 30% too low."}, "notes": ["The force constants are from frozen waves at 8 distinct wavevectors, on a superlattice that is at least 7 Å across.", "The LO–TO splitting is from Born charges and ε∞ found by perturbation theory with r²SCAN.", "The sums over the modes are given whether or not the crystal survives to each temperature, and leave out anharmonicity and thermal expansion.", "An instability between the calculated wavevectors could be missed, as could a weak one to a uniform strain.", "The Debye temperature is that of a Debye spectrum with the same mean frequency, and can lie far from the usual one, which rests on the sound waves.", "Wavevectors q are in the reciprocal axes of the conventional cell.", "The remaining notes are on the crystal's structure and ground state.", "The gap in r²SCAN+rVV10 is typically 20 to 30% too narrow, by our tests."], "caution": "Some of these results are doubtful; see the notes after them.", "values": {"has_imaginary_modes": null, "highest_frequency_cm-1": 3180, "optical_frequencies_at_gamma_cm-1": [16, 29, 29, 31, 40, 41, 54, 59, 62, 73, 78, 80, 81, 84, 94, 94, 94, 105, 109, 110, 113, 114, 116, 130, 135, 146, 146, 147, 148, 148, 149, 171, 174, 176, 178, 181, 184, 200, 206, 211, 220, 235, 237, 238, 238, 264, 267, 270, 271, 369, 372, 373, 374, 418, 418, 418, 418, 467, 468, 477, 478, 552, 552, 553, 553, 566, 567, 567, 567, 674, 674, 674, 674, 691, 691, 693, 694, 697, 698, 698, 699, 727, 727, 743, 744, 757, 757, 759, 759, 803, 803, 820, 820, 832, 832, 832, 832, 852, 852, 854, 854, 911, 911, 914, 914, 976, 977, 978, 978, 1006, 1006, 1023, 1023, 1028, 1028, 1033, 1033, 1091, 1091, 1096, 1097, 1144, 1144, 1145, 1147, 1155, 1155, 1156, 1156, 1185, 1185, 1188, 1188, 1210, 1211, 1212, 1213, 1303, 1303, 1303, 1304, 1312, 1326, 1326, 1326, 1412, 1413, 1413, 1415, 1481, 1481, 1485, 1486, 1487, 1487, 1490, 1490, 1600, 1604, 1610, 1610, 1636, 1637, 1639, 1639, 1643, 1643, 1644, 1644, 1717, 1720, 1720, 1721, 3149, 3149, 3153, 3153, 3154, 3154, 3154, 3154, 3165, 3165, 3165, 3166, 3177, 3177, 3180, 3180], "frequencies_at_zone_boundary_cm-1": {"q = (0, 1/2, 0)": [10, 10, 16, 16, 21, 21, 34, 34, 50, 50, 59, 59, 78, 78, 80, 80, 89, 89, 93, 93, 107, 107, 114, 114, 117, 117, 132, 132, 147, 147, 147, 147, 148, 148, 173, 173, 181, 181, 185, 185, 202, 202, 217, 217, 236, 236, 238, 238, 265, 265, 271, 271, 372, 372, 374, 374, 418, 418, 418, 418, 468, 468, 477, 477, 552, 552, 553, 553, 566, 566, 567, 567, 674, 674, 674, 674, 691, 691, 694, 694, 698, 698, 699, 699, 727, 727, 744, 744, 757, 757, 759, 759, 803, 803, 820, 820, 832, 832, 832, 832, 852, 852, 854, 854, 911, 911, 914, 914, 976, 976, 978, 978, 1006, 1006, 1023, 1023, 1028, 1028, 1033, 1033, 1091, 1091, 1097, 1097, 1144, 1144, 1146, 1146, 1155, 1155, 1156, 1156, 1185, 1185, 1188, 1188, 1211, 1211, 1212, 1212, 1303, 1303, 1304, 1304, 1326, 1326, 1326, 1326, 1413, 1413, 1415, 1415, 1481, 1481, 1486, 1486, 1487, 1487, 1490, 1490, 1604, 1604, 1610, 1610, 1637, 1637, 1639, 1639, 1643, 1643, 1644, 1644, 1720, 1720, 1721, 1721, 3149, 3149, 3153, 3153, 3154, 3154, 3154, 3154, 3165, 3165, 3166, 3166, 3177, 3177, 3180, 3180], "q = (0, 0, 1/2)": [33, 33, 48, 48, 52, 52, 54, 54, 59, 59, 68, 68, 70, 70, 75, 75, 86, 86, 89, 89, 99, 99, 114, 114, 122, 122, 130, 130, 142, 142, 145, 145, 156, 156, 175, 175, 177, 177, 182, 182, 203, 203, 213, 213, 235, 235, 237, 237, 267, 267, 268, 268, 371, 371, 371, 371, 416, 416, 416, 416, 473, 473, 473, 473, 553, 553, 554, 554, 569, 569, 569, 569, 674, 674, 674, 674, 692, 692, 692, 692, 698, 698, 698, 698, 735, 735, 736, 736, 757, 757, 757, 757, 809, 809, 809, 809, 832, 832, 832, 832, 853, 853, 854, 854, 915, 915, 915, 915, 977, 977, 977, 977, 1015, 1015, 1015, 1015, 1032, 1032, 1033, 1033, 1093, 1093, 1093, 1093, 1145, 1145, 1146, 1146, 1157, 1157, 1158, 1158, 1187, 1187, 1187, 1187, 1214, 1214, 1221, 1221, 1302, 1302, 1302, 1302, 1314, 1314, 1319, 1319, 1412, 1412, 1414, 1414, 1485, 1485, 1486, 1486, 1488, 1488, 1488, 1488, 1615, 1615, 1625, 1625, 1640, 1640, 1643, 1643, 1649, 1649, 1674, 1674, 1715, 1715, 1716, 1716, 3150, 3150, 3150, 3150, 3154, 3154, 3155, 3155, 3165, 3165, 3165, 3165, 3179, 3179, 3179, 3179], "q = (0, 1/2, 1/2)": [36, 36, 45, 45, 52, 52, 53, 53, 63, 63, 64, 64, 71, 71, 77, 77, 87, 87, 87, 87, 99, 99, 114, 114, 123, 123, 129, 129, 143, 143, 145, 145, 156, 156, 175, 175, 178, 178, 181, 181, 203, 203, 213, 213, 235, 235, 237, 237, 267, 267, 268, 268, 371, 371, 371, 371, 416, 416, 416, 416, 473, 473, 473, 473, 553, 553, 554, 554, 569, 569, 569, 569, 674, 674, 674, 674, 692, 692, 692, 692, 698, 698, 698, 698, 735, 735, 736, 736, 757, 757, 757, 757, 809, 809, 809, 809, 832, 832, 832, 832, 853, 853, 854, 854, 915, 915, 915, 915, 977, 977, 977, 977, 1015, 1015, 1015, 1015, 1032, 1032, 1032, 1032, 1093, 1093, 1093, 1093, 1145, 1145, 1146, 1146, 1157, 1157, 1158, 1158, 1187, 1187, 1187, 1187, 1214, 1214, 1221, 1221, 1302, 1302, 1302, 1302, 1314, 1314, 1319, 1319, 1412, 1412, 1414, 1414, 1485, 1485, 1486, 1486, 1488, 1488, 1488, 1488, 1615, 1615, 1625, 1625, 1640, 1640, 1643, 1643, 1649, 1649, 1674, 1674, 1715, 1715, 1716, 1716, 3150, 3150, 3150, 3150, 3154, 3154, 3155, 3155, 3165, 3165, 3165, 3165, 3179, 3179, 3179, 3179], "q = (1/2, 0, 1/2)": [49, 49, 64, 64, 67, 67, 76, 76, 85, 85, 89, 89, 91, 91, 96, 96, 104, 104, 113, 113, 129, 129, 132, 132, 137, 137, 140, 140, 151, 151, 157, 157, 164, 164, 171, 171, 178, 178, 190, 190, 214, 214, 220, 220, 238, 238, 239, 239, 266, 266, 267, 267, 370, 370, 371, 371, 424, 424, 424, 424, 476, 476, 477, 477, 553, 553, 553, 553, 564, 564, 565, 565, 675, 675, 675, 675, 691, 691, 691, 691, 698, 698, 698, 698, 748, 748, 748, 748, 757, 757, 757, 757, 818, 818, 818, 818, 831, 831, 831, 831, 852, 852, 852, 852, 915, 915, 916, 916, 979, 979, 980, 980, 1016, 1016, 1016, 1016, 1029, 1029, 1029, 1029, 1094, 1094, 1094, 1094, 1143, 1143, 1144, 1144, 1154, 1154, 1154, 1154, 1186, 1186, 1186, 1186, 1204, 1204, 1206, 1206, 1301, 1301, 1302, 1302, 1308, 1308, 1309, 1309, 1414, 1414, 1415, 1415, 1484, 1484, 1484, 1484, 1488, 1488, 1488, 1488, 1589, 1589, 1596, 1596, 1634, 1634, 1634, 1634, 1642, 1642, 1642, 1642, 1715, 1715, 1716, 1716, 3151, 3151, 3151, 3151, 3154, 3154, 3154, 3154, 3166, 3166, 3166, 3166, 3178, 3178, 3178, 3178], "q = (1/2, 0, 0)": [49, 51, 67, 68, 71, 71, 75, 75, 76, 79, 84, 84, 99, 104, 105, 105, 109, 109, 111, 115, 121, 122, 128, 131, 132, 134, 147, 147, 154, 156, 156, 157, 163, 164, 167, 169, 176, 176, 190, 193, 212, 213, 218, 221, 235, 237, 241, 243, 262, 266, 267, 270, 369, 369, 371, 372, 423, 423, 423, 423, 473, 474, 479, 480, 553, 553, 553, 553, 566, 566, 566, 567, 675, 675, 675, 675, 690, 691, 691, 691, 696, 697, 698, 699, 739, 739, 748, 748, 756, 756, 756, 757, 813, 813, 821, 821, 832, 832, 833, 833, 851, 852, 853, 854, 920, 920, 920, 920, 976, 976, 980, 980, 1012, 1012, 1021, 1021, 1029, 1029, 1032, 1032, 1089, 1089, 1096, 1096, 1142, 1142, 1144, 1144, 1156, 1156, 1156, 1156, 1179, 1179, 1194, 1194, 1206, 1206, 1208, 1208, 1299, 1299, 1303, 1303, 1305, 1306, 1306, 1307, 1414, 1414, 1415, 1415, 1482, 1483, 1487, 1487, 1488, 1488, 1489, 1489, 1596, 1596, 1603, 1603, 1636, 1636, 1637, 1638, 1641, 1642, 1642, 1642, 1711, 1712, 1713, 1714, 3149, 3149, 3152, 3152, 3154, 3154, 3155, 3155, 3164, 3164, 3165, 3166, 3177, 3177, 3179, 3180], "q = (1/2, 1/2, 1/2)": [49, 49, 65, 65, 66, 66, 76, 76, 85, 85, 88, 88, 91, 91, 96, 96, 104, 104, 113, 113, 129, 129, 132, 132, 137, 137, 140, 140, 152, 152, 156, 156, 164, 164, 172, 172, 178, 178, 190, 190, 214, 214, 220, 220, 238, 238, 239, 239, 266, 266, 267, 267, 370, 370, 371, 371, 424, 424, 424, 424, 476, 476, 477, 477, 553, 553, 553, 553, 564, 564, 565, 565, 675, 675, 675, 675, 691, 691, 691, 691, 698, 698, 698, 698, 748, 748, 748, 748, 757, 757, 757, 757, 818, 818, 818, 818, 831, 831, 831, 831, 852, 852, 852, 852, 915, 915, 916, 916, 979, 979, 980, 980, 1016, 1016, 1016, 1016, 1029, 1029, 1029, 1029, 1094, 1094, 1094, 1094, 1143, 1143, 1144, 1144, 1154, 1154, 1154, 1154, 1186, 1186, 1186, 1186, 1204, 1204, 1206, 1206, 1301, 1301, 1302, 1302, 1308, 1308, 1309, 1309, 1414, 1414, 1414, 1414, 1484, 1484, 1484, 1484, 1488, 1488, 1488, 1488, 1589, 1589, 1596, 1596, 1634, 1634, 1634, 1634, 1642, 1642, 1642, 1642, 1715, 1715, 1716, 1716, 3151, 3151, 3151, 3151, 3154, 3154, 3154, 3154, 3166, 3166, 3166, 3166, 3178, 3178, 3178, 3178], "q = (1/2, 1/2, 0)": [50, 50, 68, 68, 71, 71, 75, 75, 77, 77, 84, 84, 102, 102, 105, 105, 109, 109, 114, 114, 121, 121, 129, 129, 133, 133, 147, 147, 155, 155, 157, 157, 163, 163, 168, 168, 176, 176, 191, 191, 212, 212, 219, 219, 236, 236, 242, 242, 264, 264, 269, 269, 369, 369, 372, 372, 423, 423, 423, 423, 473, 473, 480, 480, 553, 553, 553, 553, 566, 566, 567, 567, 675, 675, 675, 675, 691, 691, 691, 691, 697, 697, 699, 699, 739, 739, 748, 748, 756, 756, 757, 757, 813, 813, 822, 822, 832, 832, 833, 833, 851, 851, 854, 854, 920, 920, 920, 920, 976, 976, 980, 980, 1012, 1012, 1021, 1021, 1029, 1029, 1032, 1032, 1089, 1089, 1096, 1096, 1142, 1142, 1144, 1144, 1156, 1156, 1156, 1156, 1179, 1179, 1194, 1194, 1206, 1206, 1208, 1208, 1299, 1299, 1303, 1303, 1306, 1306, 1307, 1307, 1414, 1414, 1415, 1415, 1482, 1482, 1487, 1487, 1488, 1488, 1489, 1489, 1596, 1596, 1603, 1603, 1636, 1636, 1638, 1638, 1641, 1641, 1642, 1642, 1711, 1711, 1714, 1714, 3149, 3149, 3152, 3152, 3154, 3154, 3155, 3155, 3164, 3164, 3165, 3165, 3177, 3177, 3179, 3179]}, "dispersion_cm-1": {"(ζ, 0, 0)": {"ζ = 0": [0, 0, 0, 16, 29, 29, 31, 40, 41, 53, 59, 62, 73, 78, 80, 81, 84, 94, 94, "…", 3166, 3177, 3177, 3180, 3180], "ζ = 1/4*": [36, 37, 54, 59, 62, 63, 66, 66, 69, 72, 79, 79, 85, 92, 93, "…", 3165, 3177, 3177, 3180, 3180], "ζ = 1/2": [49, 51, 67, 68, 71, 71, 75, 75, 76, 79, 84, 85, 99, 104, 105, "…", 3165, 3166, 3177, 3177, 3179, 3179]}, "(0, ζ, 0)": {"ζ = 0": [0, 0, 0, 16, 29, 29, 31, 40, 41, 53, 59, 62, 73, 78, 80, 81, 84, "…", 3166, 3177, 3177, 3180, 3180], "ζ = 1/4*": [5, 8, 11, 14, 25, 28, 31, 38, 45, 53, 59, 60, 75, 78, 79, "…", 3166, 3166, 3177, 3177, 3180, 3180], "ζ = 1/2": [10, 10, 16, 16, 21, 21, 34, 34, 50, 50, 59, 59, 78, 78, 80, 80, 89, 89, 93, 93, 107, 107, 114, 114, 117, 117, 132, 132, 147, 147, "…", 3154, 3154, 3165, 3165, 3166, 3166, 3177, 3177, 3180, 3180]}, "(0, 0, ζ)": {"ζ = 0": [0, 0, 0, 16, 29, 29, 31, 40, 41, 53, 59, 62, 73, 78, 80, 81, 84, 94, 94, "…", 3166, 3177, 3177, 3180, 3180], "ζ = 1/4*": [20, 26, 28, 36, 41, 44, 48, 50, 59, 62, 64, 65, 70, 70, 75, "…", 3165, 3177, 3177, 3180, 3180], "ζ = 1/2": [33, 33, 48, 48, 52, 52, 54, 54, 59, 59, 68, 68, 70, 70, 75, 75, 86, 86, 89, 89, 99, 99, 114, 114, 122, 122, 130, 130, 142, 142, "…", 3155, 3155, 3165, 3165, 3165, 3165, 3179, 3179, 3179, 3179]}}, "density_of_states": {"bin_width_cm-1": 200, "percent_of_modes": [21, 8, 8, 10, 10, 12, 6, 7, 8, 0, 0, 0, 0, 0, 0, 8]}, "mean_frequency_cm-1": 964, "mean_frequency_by_element_cm-1": {"K": 126, "C": 881, "O": 487, "N": 673, "H": 1650}, "debye_temperature_of_the_mean_frequency_K": 1849, "widest_gap_cm-1": 1425, "branch_groups": [{"branches": 44, "range_cm-1": [0, 223], "kinetic_energy_percent": {"C": 42, "K": 27, "O": 21}}, {"branches": 4, "range_cm-1": [233, 243], "kinetic_energy_percent": {"N": 47, "C": 27, "O": 21}}, {"branches": 4, "range_cm-1": [262, 271], "kinetic_energy_percent": {"O": 53, "C": 38}}, {"branches": 4, "range_cm-1": [369, 375], "kinetic_energy_percent": {"O": 71, "C": 26}}, {"branches": 4, "range_cm-1": [416, 424], "kinetic_energy_percent": {"C": 72, "H": 26}}, {"branches": 4, "range_cm-1": [467, 480], "kinetic_energy_percent": {"C": 83, "H": 12}}, {"branches": 4, "range_cm-1": [551, 556], "kinetic_energy_percent": {"C": 70, "O": 20}}, {"branches": 4, "range_cm-1": [564, 570], "kinetic_energy_percent": {"C": 61, "N": 19, "O": 16}}, {"branches": 4, "range_cm-1": [671, 678], "kinetic_energy_percent": {"O": 52, "C": 32, "N": 16}}, {"branches": 8, "range_cm-1": [690, 699], "kinetic_energy_percent": {"C": 77}}, {"branches": 4, "range_cm-1": [727, 750], "kinetic_energy_percent": {"H": 44, "C": 44}}, {"branches": 4, "range_cm-1": [756, 759], "kinetic_energy_percent": {"C": 70, "N": 15}}, {"branches": 4, "range_cm-1": [803, 822], "kinetic_energy_percent": {"C": 51, "H": 40}}, {"branches": 4, "range_cm-1": [831, 833], "kinetic_energy_percent": {"C": 86, "H": 11}}, {"branches": 4, "range_cm-1": [851, 855], "kinetic_energy_percent": {"C": 71, "O": 14, "N": 11}}, {"branches": 4, "range_cm-1": [911, 920], "kinetic_energy_percent": {"H": 70, "C": 30}}, {"branches": 4, "range_cm-1": [976, 980], "kinetic_energy_percent": {"H": 71, "C": 29}}, {"branches": 8, "range_cm-1": [1006, 1034], "kinetic_energy_percent": {"H": 58, "C": 42}}, {"branches": 4, "range_cm-1": [1089, 1097], "kinetic_energy_percent": {"C": 65, "H": 31}}, {"branches": 4, "range_cm-1": [1142, 1147], "kinetic_energy_percent": {"C": 42, "H": 31, "N": 21}}, {"branches": 4, "range_cm-1": [1154, 1158], "kinetic_energy_percent": {"C": 47, "H": 36, "N": 14}}, {"branches": 4, "range_cm-1": [1179, 1194], "kinetic_energy_percent": {"H": 70, "C": 26}}, {"branches": 4, "range_cm-1": [1204, 1221], "kinetic_energy_percent": {"C": 47, "N": 29, "H": 22}}, {"branches": 8, "range_cm-1": [1299, 1329], "kinetic_energy_percent": {"C": 55, "H": 31, "N": 14}}, {"branches": 4, "range_cm-1": [1412, 1415], "kinetic_energy_percent": {"C": 93}}, {"branches": 8, "range_cm-1": [1481, 1490], "kinetic_energy_percent": {"C": 63, "H": 37}}, {"branches": 12, "range_cm-1": [1589, 1675], "kinetic_energy_percent": {"C": 84, "O": 11}}, {"branches": 4, "range_cm-1": [1711, 1724], "kinetic_energy_percent": {"C": 72, "O": 27}}, {"branches": 8, "range_cm-1": [3149, 3155], "kinetic_energy_percent": {"H": 92}}, {"branches": 4, "range_cm-1": [3164, 3166], "kinetic_energy_percent": {"H": 92}}, {"branches": 4, "range_cm-1": [3176, 3180], "kinetic_energy_percent": {"H": 91}}], "zero_point_energy_meV_per_atom": 179.2, "vibrational_free_energy_meV_per_atom": {"50 K": 179, "100 K": 177, "200 K": 171, "298 K": 160, "600 K": 107, "1000 K": -4}, "vibrational_entropy_J_per_K_mol_atoms": {"50 K": 1.6, "100 K": 4.2, "200 K": 8.5, "298 K": 12.2, "600 K": 21.7, "1000 K": 31.3}, "isochoric_heat_capacity_J_per_K_mol_atoms": {"50 K": 2.6, "100 K": 5.0, "200 K": 7.9, "298 K": 10.6, "600 K": 16.7, "1000 K": 20.5}, "isochoric_specific_heat_at_298_K_J_per_g_K": 0.915, "mean_on_site_force_constant_N_per_m": {"K": 42, "C": 795, "O": 435, "N": 536, "H": 226}, "rms_displacement_along_one_axis_at_298_K_Å": null, "rms_displacement_along_one_axis_at_0_K_Å": null, "rms_displacement_by_axis_at_298_K_Å": null}, "structure": {"cell": {"a": 3.732, "b": 26.897, "c": 7.407, "beta": 106.25}, "sites": [["K", "4e", 0.2475, 0.03, 0.2421], ["C", "4e", 0.0819, 0.0723, 0.6488], ["C", "4e", 0.1265, 0.1555, 0.4707], ["C", "4e", 0.2139, 0.1235, 0.6224], ["C", "4e", 0.2923, 0.2026, 0.4987], ["C", "4e", 0.3759, 0.6831, 0.6771], ["C", "4e", 0.4582, 0.1368, 0.7942], ["C", "4e", 0.4786, 0.0927, 0.9203], ["C", "4e", 0.465, 0.7162, 0.8287], ["O", "4e", 0.1516, 0.5487, 0.9725], ["O", "4e", 0.3297, 0.5906, 0.4141], ["N", "4e", 0.2514, 0.0555, 0.8266], ["H", "4e", 0.0635, 0.6447, 0.1632], ["H", "4e", 0.2334, 0.2293, 0.3846], ["H", "4e", 0.1826, 0.6932, 0.5432], ["H", "4e", 0.3429, 0.753, 0.8127]], "relaxed_in": "r²SCAN+rVV10", "starting_structure": "a measured one from the Crystallography Open Database"}, "ground_state": {"method": "r²SCAN+rVV10", "program": "dft", "energy_above_hull_meV_per_atom": 187, "magnetic_order": "none"}, "notes_on_the_results": {"notes": ["No mode is imaginary at the wavevectors that were calculated. Between them the interpolation dips to 29i cm⁻¹ in a few modes, which is probably its own error. Calculated directly at q = (1/6, 0, −1/3), where it gave 26i, the lowest mode is 28 cm⁻¹.", "The mode of 10 cm⁻¹ at q = (0, 1/2, 0) is within the calculation's noise of zero, and so might be imaginary.", "The optical frequencies at Γ are without the shift of the longitudinal modes, which takes none above the highest.", "The zone's boundary is listed only where a wave doubles the cell. The softest mode there has 48% of its kinetic energy on C, 23% on K and 19% on O, and moves the atoms mostly along a.", "The displacements are unsettled and may be far off, and the sums at 50 to 200 K are less sure than the rest, since they rest on the longest waves, which the interpolation makes too soft.", "The dispersion's lines are in the reciprocal axes of the conventional cell, and run from Γ up to the wave that doubles the primitive cell. A point with * is interpolated, which is least sure for the lowest branches, and can make a real mode imaginary. At ζ = 0 the longitudinal modes have their shift for that direction. On a superlattice under 10 Å across, a low mode with * can be off by half or more, as one was in our test of HfVGe. Here the interpolation may well make the lowest modes too soft. Only the lowest and the highest modes are listed, and … stands for the rest.", "The remaining notes are on the crystal's structure and ground state.", "Its volume ends 5% smaller than in the measured structure from which it began. The calculation leaves out thermal and zero-point expansion."]}, "run_times": {"this_property": ["r²SCAN+rVV10 single point, 483 runs: from 18 s (64 atoms, 64 k-points) to 5.2 min (384 atoms, 6 k-points) on 16 vCPUs, summing to 12 h.", "r²SCAN DFPT permittivity and Born charges with their ground state (64 atoms, 18 k-points, further k-points of its own for the field's response): 83 s on 16 vCPUs (Intel Xeon).", "phonopy, phonon spectrum and thermal properties from given force constants (64 atoms): 34 s on 4 vCPUs (AMD EPYC).", "phonopy, phonon density of states from given force constants (64 atoms): 8 s on 4 vCPUs (AMD EPYC).", "phonopy, phonon dispersion from given force constants (64 atoms): 4 s on 4 vCPUs (AMD EPYC).", "Together these used 191 vCPU-hours."]}}